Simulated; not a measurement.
{"formula": "Mg2NiPdGe2", "space_group": "Ibam", "property": "Bader charges", "method": {"name": "r²SCAN, with Bader's analysis of the density", "program": "our DFT code", "known_error": "In our tests on over 100 crystals, our DFT code's and VASP's mean charges of an element differed by 0.01 e in the median, and by about 0.3 e at most, in perchlorates, where our DFT code's match a calculation with all the electrons."}, "notes": ["A Bader charge is not an oxidation state: in a salt it's usually smaller, and in an alloy it also counts how the atoms share the space.", "Our own script averages the atoms' charges, and gives any maximum of the density on a bond between two like atoms of a non-metal or metalloid to those atoms.", "Electrons between the atoms, as in an electride, count as an atom's unless the density has a maximum there."], "values": {"mean_charges_e": {"Mg": 1.59, "Ni": -0.4, "Pd": -0.9, "Ge": -0.94}, "mean_basin_volumes_Å3": {"Mg": 6.5, "Ni": 14.4, "Pd": 19.9, "Ge": 26.3}}, "structure": {"cell": {"a": 5.708, "b": 12.301, "c": 5.688}, "sites": [["Mg", "8j", 0.2411, 0.3415, 0], ["Ni", "4a", 0, 0, 0.25], ["Pd", "4b", 0.5, 0, 0.25], ["Ge", "8j", 0.2247, 0.119, 0]], "relaxed_in": "r²SCAN", "starting_structure": "a calculated one from the Alexandria database"}, "ground_state": {"method": "r²SCAN", "program": "our DFT code", "energy_above_hull_meV_per_atom": 55, "magnetic_order": "none"}, "run_times": {"this_property": ["Our DFT code, r²SCAN single point with Bader charges (12 atoms, 432 k-points): 46 s on 4 vCPUs (AMD EPYC)."]}}